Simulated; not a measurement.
{"formula": "La3Ni2Ag2Si4", "space_group": "Immm", "property": "relaxed structure and formation energy", "method": {"name": "r²SCAN", "program": "dft", "known_error": "On alloys and other crystals with few anions or none in our tests, it missed measured formation enthalpies by 0.05 eV per atom and volumes by 1.5% on average. Its competing phases and elements may have used any of our builds. Put on one zero, their energies agreed within 0.13 meV per atom in nine of ten, but about one magnetic run in fifty ended in another state."}, "notes": ["A learned potential took the relaxation's first steps, and DFT finished it. No distortion of lower symmetry was looked for, except any that an order of spins or orbitals brings, so the crystal may be unstable against one.", "The hull is built from a list of measured and predicted phases of these elements, in the same method. Most of those were relaxed by a learned potential and then loosely by DFT, which in a few left the potential's cell as it was.", "In our tests the cohesive energies of 22 transition metals missed by 0.4 eV per atom on average, and a compound carries its elements' errors in proportion.", "The states at the Fermi level are averaged over about 0.1 eV.", "A label such as La1 counts that element's sites, in the structure's order.", "The formation energy is relative to double hcp La, ferromagnetic fcc Ni, fcc Ag and diamond Si.", "Our list of phases has no other structure of this formula, so none was compared."], "values": {"formation_energy_eV_per_atom": -0.667, "energy_above_hull_meV_per_atom": 41, "cohesive_energy_eV_per_atom": 4.8, "band_gap_eV": 0.0, "states_at_fermi_level_per_eV_per_atom": 0.66, "unenhanced_sommerfeld_coefficient_mJ_per_K2_per_mol_of_atoms": 1.57, "density_g_per_cm3": 6.46, "volume_Å3_per_atom": 20.15, "magnetic_order": "none", "dimensions_of_bonding": 3, "is_polar": false, "nearest_neighbours_Å": {"Ni–Si": 2.35, "Si–Si": 2.38, "Ag–Si": 2.51, "La–Ni": 3.13, "La–Si": 3.23}, "neighbours": {"La1": "8 Si at 3.23 Å and 4 Ag at 3.27 Å", "La2": "4 Ni at 3.13 Å, 7 Si (4 at 3.25, 1 at 3.36 and 2 at 3.40 Å) and 4 Ag at 3.29 Å", "Ni": "4 Si (2 at 2.35 and 2 at 2.40 Å), 4 Ni at 3.00 Å and 4 La at 3.13 Å", "Ag": "3 Si (2 at 2.51 and 1 at 2.59 Å) and 6 La (2 at 3.27 and 4 at 3.29 Å)", "Si1": "1 Si at 2.38 Å, 2 Ag at 2.51 Å and 6 La (4 at 3.23 and 2 at 3.40 Å)", "Si2": "4 Ni (2 at 2.35 and 2 at 2.40 Å), 1 Ag at 2.59 Å and 5 La (4 at 3.25 and 1 at 3.36 Å)"}, "lowest_mixture_of_other_formulas": [{"formula": "La2NiSi3", "space_group": "P6/mmm", "share_of_atoms": 0.492, "formation_energy_eV_per_atom": -0.876, "structure_is_by_analogy": true}, {"formula": "La14Ag51", "space_group": "P-6", "share_of_atoms": 0.232, "formation_energy_eV_per_atom": -0.253, "structure_is_from": "the Materials Project"}, {"formula": "LaNi2Si2", "space_group": "I4/mmm", "share_of_atoms": 0.205, "formation_energy_eV_per_atom": -0.778, "structure_is_from": "the Materials Project"}, {"formula": "LaNiSi2", "space_group": "Cmcm", "share_of_atoms": 0.071, "formation_energy_eV_per_atom": -0.832, "structure_is_from": "the Materials Project"}], "energy_above_that_mixture_meV_per_atom": 41}, "structure": {"cell": {"a": 4.203, "b": 4.281, "c": 24.644}, "sites": [["La", "2a", 0, 0, 0], ["La", "4j", 0.5, 0, 0.3434], ["Ni", "4i", 0, 0, 0.2493], ["Ag", "4j", 0.5, 0, 0.1017], ["Si", "4i", 0, 0, 0.4516], ["Si", "4j", 0.5, 0, 0.207]], "relaxed_in": "r²SCAN", "before_relaxation": {"source": "a calculated one from the Open Quantum Materials Database", "space_group": "Immm", "cell": {"a": 4.194, "b": 4.298, "c": 24.706}, "sites": [["La", "2a", 0, 0, 0], ["La", "4j", 0.5, 0, 0.3437], ["Ni", "4i", 0, 0, 0.2495], ["Ag", "4j", 0.5, 0, 0.1016], ["Si", "4i", 0, 0, 0.4518], ["Si", "4j", 0.5, 0, 0.2064]]}}, "notes_on_the_results": {"notes": ["No lower state came from starting with parallel or opposed spins."]}, "run_times": {"relaxation_and_ground_state": ["The learned potential PET-OMat, first guess at the structure, which DFT may not use (11 atoms): 8 s on 4 vCPUs (AMD EPYC).", "r²SCAN single point, 8 runs (11 atoms): from 10 s (144 k-points, light settings) to 30 s (144 k-points, spin-polarised, light settings) on 4 vCPUs (AMD EPYC), summing to 2.7 min.", "r²SCAN single point, 4 runs (22 atoms, spin-polarised, light settings): from 20 s (72 k-points) to 28 s (100 k-points) on 16 vCPUs (AMD EPYC), summing to 94 s.", "r²SCAN relaxation (11 atoms, 200 k-points, 5 steps): 12 s on 16 vCPUs (AMD EPYC).", "r²SCAN single point with band energies (11 atoms, 200 k-points, bands at 174 k-points): 18 s on 16 vCPUs (AMD EPYC).", "Together these used 45 vCPU-minutes."]}}